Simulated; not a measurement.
{"formula": "FePO4", "space_group": "P6_422", "property": "band gap", "method": {"name": "HSE06, without phonons or spin–orbit coupling", "program": "dft", "known_error": "In our tests on 44 magnetic insulators of 3d metals, HSE06 missed the measured gap, mostly an edge of absorption, by 0.7 eV on average, and was usually too wide."}, "notes": ["Whether the gap is direct is judged in the zone of the magnetic cell, which is twice as large as the crystal's primitive cell and folds its bands.", "Excitations within a partly filled d shell can absorb light far below this gap.", "The remaining notes are on the crystal's structure and ground state.", "A real form can lie above another if it is made at high pressure or temperature. DFT can also misrank two forms, as r²SCAN puts rutile above anatase, and hcp Co above bcc.", "r²SCAN+U can choose the wrong magnetic order, or give one to a crystal that really has none."], "caution": "The crystal's structure or ground state is in some doubt; see the notes after the results.", "values": {"band_gap_eV": 4.15, "gap_type": "direct", "least_direct_gap_eV": 4.15, "sizes_of_the_largest_moments_within_atomic_spheres_μB": {"Fe": 3.89, "O": 0.11}}, "measured": ["Measured on FePO4 (Pnma): ordered moment 4.15 μB (for Fe, at 2 K, by neutron diffraction, on a powder)."], "structure": {"cell": {"a": 5.327, "c": 11.759}, "sites": [["Fe", "3c", 0.5, 0, 0], ["P", "3d", 0.5, 0, 0.5], ["O", "12k", 0.1867, 0.4225, 0.7589]], "relaxed_in": "r²SCAN+U (U = 2.5 eV on Fe)", "starting_structure": "a calculated one from the Materials Project"}, "ground_state": {"method": "r²SCAN+U", "program": "dft", "energy_above_hull_meV_per_atom": 39, "band_gap_eV": 3.0, "magnetic_order": "antiferromagnetic"}, "notes_on_the_results": {"notes": ["The remaining notes are on the crystal's structure and ground state.", "The crystal lies 39 meV per atom above another structure of this formula, one from the Materials Project in space group P-1.", "Another structure of this formula, a measured one (COD 1518115) in space group P3_121, lies 23 meV per atom below the crystal."]}, "run_times": {"this_property": ["HSE06 single point with band energies (36 atoms, 16 k-points, bands at 4 k-points, spin-polarised): 2.5 min on 16 vCPUs (AMD EPYC)."]}}